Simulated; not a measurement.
{"formula": "Ni8Pd", "space_group": "I4/mmm", "property": "relaxed structure and formation energy", "method": {"name": "r²SCAN", "program": "dft", "known_error": "On magnetic metals in our tests, it missed measured formation enthalpies by 0.08 eV per atom and volumes by 2% on average. Its competing phases and elements may have used one too. Put on one zero, their energies agreed within 0.13 meV per atom in nine of ten, but about one magnetic run in fifty ended in another state."}, "notes": ["A learned potential took the relaxation's first steps, and DFT finished it. No distortion of lower symmetry was looked for, except any that an order of spins or orbitals brings, so the crystal may be unstable against one.", "The hull is built from a list of measured and predicted phases of these elements, in the same method. Most of those were relaxed by a learned potential and then loosely by DFT, which in a few left the potential's cell as it was.", "In our tests the cohesive energies of 22 transition metals missed by 0.4 eV per atom on average, and a compound carries its elements' errors in proportion.", "The states at the Fermi level are averaged over about 0.1 eV.", "A label such as Ni1 counts that element's sites, in the structure's order.", "The formation energy is relative to ferromagnetic fcc Ni and fcc Pd (ferromagnetic in r²SCAN, unlike the real metal; the moments lower it by about 10 meV per atom).", "Our list of phases has no other structure of this formula, so none was compared.", "r²SCAN can give a metal moments that are too large, or that the real one lacks, and can choose the wrong order."], "structure": {"cell": {"a": 7.509, "c": 3.529}, "sites": [["Ni", "8h", 0.3278, 0.3278, 0], ["Ni", "8i", 0.3384, 0, 0], ["Pd", "2a", 0, 0, 0]], "relaxed_in": "r²SCAN", "before_relaxation": {"source": "a calculated one from the Alexandria database", "space_group": "I4/mmm", "cell": {"a": 7.599, "c": 3.563}, "sites": [["Ni", "8h", 0.3279, 0.3279, 0], ["Ni", "8i", 0.3382, 0, 0], ["Pd", "2a", 0, 0, 0]]}}, "values": {"formation_energy_eV_per_atom": 0.02, "energy_above_hull_meV_per_atom": 23, "cohesive_energy_eV_per_atom": 4.57, "band_gap_eV": 0.0, "states_at_fermi_level_per_eV_per_atom": 1.18, "unenhanced_sommerfeld_coefficient_mJ_per_K2_per_mol_of_atoms": 2.79, "density_g_per_cm3": 9.61, "volume_Å3_per_atom": 11.05, "magnetic_order": "ferromagnetic", "kind_of_order_is_decided_in_this_method": true, "net_moment_μB_per_formula_unit": 6.43, "dimensions_of_bonding": 3, "is_polar": false, "nearest_neighbours_Å": {"Ni–Ni": 2.42, "Ni–Pd": 2.54}, "neighbours": {"Ni1": "10 Ni at 2.42 to 2.59 Å and 2 Pd at 2.54 Å [cuboctahedron]", "Ni2": "11 Ni (1 at 2.43, 6 at 2.46 and 4 at 2.52 Å) and 1 Pd at 2.54 Å [cuboctahedron]", "Pd": "12 Ni at 2.54 Å [cuboctahedron]"}, "shortest_distances_of_other_pairs_Å": {"Pd–Pd": 3.53}, "lowest_mixture_of_other_formulas": [{"formula": "Ni", "share_of_atoms": 0.852}, {"formula": "NiPd3", "space_group": "P4/mmm", "share_of_atoms": 0.148, "formation_energy_eV_per_atom": -0.023, "structure_is_by_analogy": true}], "energy_above_that_mixture_meV_per_atom": 23}, "notes_on_the_results": {"notes": ["The relaxed crystal is itself among the listed phases, one from Alexandria."]}, "run_times": {"relaxation_and_ground_state": ["The learned potential PET-OMat, first guess at the structure, which DFT may not use (9 atoms): 13 s on 4 vCPUs (Intel Xeon).", "r²SCAN single point, 5 runs (9 atoms): from 10 s (81 k-points, spin-polarised) to 37 s (1,029 k-points, spin-polarised) on 4 vCPUs (AMD EPYC), summing to 94 s.", "r²SCAN single point, 2 runs (spin-polarised, light settings): 14 s (18 atoms, 324 k-points) and 61 s (36 atoms, 160 k-points) on 16 vCPUs (AMD EPYC).", "r²SCAN relaxation (9 atoms, 375 k-points, spin-polarised, 5 steps): 12 s on 16 vCPUs (AMD EPYC).", "r²SCAN single point, 7 runs (spin-polarised): from 26 s to 5.0 min (both of those: 9 atoms, 648 k-points, light settings) on 16 vCPUs (AMD EPYC), summing to 9.3 min.", "r²SCAN single point (9 atoms, 648 k-points, spin-polarised, light settings): 64 s on 4 vCPUs (AMD EPYC).", "r²SCAN relaxation (18 atoms, 192 k-points, spin-polarised, 6 steps): 3.0 min on 16 vCPUs (AMD EPYC).", "r²SCAN single point with band energies (9 atoms, 1,029 k-points, bands at 229 k-points, spin-polarised): 21 s on 16 vCPUs (AMD EPYC).", "Together these used 4.0 vCPU-hours."]}}